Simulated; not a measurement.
{"formula": "Sr2In3Bi2", "space_group": "C2/m", "property": "relaxed structure and formation energy", "method": {"name": "r²SCAN+rVV10", "program": "dft"}, "notes": ["The values with spin–orbit coupling rest on a further run, with no atom moved. All the others leave it out.", "The hull is built from a list of measured and predicted phases of these elements, in the same method. Most of those were relaxed by a learned potential and then loosely by DFT, which in a few left the potential's cell as it was.", "Without spin–orbit coupling, which lowers free atoms of Tl, Pb, Bi and Po, the cohesive energy is too high.", "The states at the Fermi level are averaged over about 0.1 eV.", "A label such as In1 counts that element's sites, in the structure's order.", "The formation energy is relative to fcc Sr (ferromagnetic in r²SCAN+rVV10, unlike the real metal; the moments lower that metal by about 8 meV per Sr atom), fcc In and rhombohedral Bi.", "Our list of phases has no other structure of this formula, so none was compared."], "structure": {"cell": {"a": 11.751, "b": 5.241, "c": 7.387, "beta": 102.91}, "sites": [["Sr", "4i", 0.3641, 0, 0.24], ["In", "2a", 0, 0, 0], ["In", "4i", 0.0958, 0, 0.4067], ["Bi", "4i", 0.3379, 0, 0.7562]], "relaxed_in": "r²SCAN+rVV10", "before_relaxation": {"source": "a calculated one from the Alexandria database", "space_group": "C2/m", "cell": {"a": 11.737, "b": 5.517, "c": 7.374, "beta": 103.24}, "sites": [["Sr", "4i", 0.3618, 0, 0.2403], ["In", "2a", 0, 0, 0], ["In", "4i", 0.1031, 0, 0.4159], ["Bi", "4i", 0.3382, 0, 0.7554]]}}, "values": {"formation_energy_eV_per_atom": -0.517, "energy_above_hull_meV_per_atom": 114, "cohesive_energy_eV_per_atom": 2.93, "band_gap_eV": 0.0, "states_at_fermi_level_per_eV_per_atom": 0.41, "unenhanced_sommerfeld_coefficient_mJ_per_K2_per_mol_of_atoms": 0.98, "density_g_per_cm3": 7.02, "volume_Å3_per_atom": 31.67, "magnetic_order": "none", "formation_energy_with_spin_orbit_eV_per_atom": -0.512, "band_gap_with_spin_orbit_eV": 0.0, "states_at_fermi_level_with_spin_orbit_per_eV_per_atom": 0.44, "dimensions_of_bonding": 3, "is_polar": false, "nearest_neighbours_Å": {"In–In": 2.89, "In–Bi": 3.06, "Sr–Bi": 3.5}, "neighbours": {"Sr": "5 Bi at 3.50 to 3.89 Å and 8 In (7 at 3.63 to 3.78 and 1 at 4.25 Å)", "In1": "2 In at 2.96 Å (180° apart), 4 Bi at 3.49 Å and 6 Sr (4 at 3.72 and 2 at 4.25 Å)", "In2": "2 In at 2.89 and 2.96 Å, 3 Bi (2 at 3.06 and 1 at 3.39 Å) and 5 Sr (1 at 3.63, 2 at 3.65 and 2 at 3.78 Å)", "Bi": "5 In (2 at 3.06, 1 at 3.39 and 2 at 3.49 Å) and 5 Sr at 3.50 to 3.89 Å"}, "lowest_mixture_of_other_formulas": [{"formula": "Sr5In2Bi6", "space_group": "Pbam", "share_of_atoms": 0.58, "formation_energy_eV_per_atom": -0.859, "structure_is_from": "the Materials Project"}, {"formula": "SrIn6", "space_group": "P4/nbm", "share_of_atoms": 0.375, "formation_energy_eV_per_atom": -0.295, "structure_is_from": "Alexandria"}, {"formula": "SrIn2Bi2", "space_group": "P6_3/mmc", "share_of_atoms": 0.045, "formation_energy_eV_per_atom": -0.474, "structure_is_by_analogy": true}], "energy_above_that_mixture_meV_per_atom": 114}, "notes_on_the_results": {"notes": ["DFT reaches this structure both by itself and after a learned potential has taken the relaxation's first steps. No distortion of lower symmetry was looked for, except any that an order of spins or orbitals brings, so the crystal may be unstable against one.", "No moments survive from a start with parallel spins."], "on_the_method": {"known_error": "On compounds with a large volume per atom in our tests, it missed measured formation enthalpies by 0.06 eV per atom and volumes by 1.7% on average. Its competing phases and elements may have used any of our builds. Put on one zero, their energies agreed within 0.13 meV per atom in nine of ten, but about one magnetic run in fifty ended in another state."}}, "run_times": {"relaxation_and_ground_state": ["The learned potential PET-MAD, first guess at the structure, which DFT may not use (7 atoms): 10 s on 4 vCPUs (AMD EPYC).", "r²SCAN+rVV10 single point, 3 runs (7 atoms): from 15 s (162 k-points, light settings) to 20 s (50 k-points, spin-polarised) on 4 vCPUs (Intel Xeon), summing to 53 s.", "r²SCAN+rVV10 single point, 2 runs (7 atoms): 8 s (162 k-points, spin-polarised, light settings) and 16 s (450 k-points) on 16 vCPUs (Intel Xeon).", "r²SCAN+rVV10 relaxation, 3 runs (7 atoms): from 9 s (72 k-points, 6 steps) to 38 s (192 k-points, 14 steps) on 16 vCPUs (Intel Xeon), summing to 57 s.", "r²SCAN+rVV10 single point with band energies (7 atoms, 240 k-points, bands at 282 k-points): 19 s on 16 vCPUs (Intel Xeon).", "r²SCAN+rVV10 single point with density of states (7 atoms, 100 k-points, 800-point k-mesh for the density of states): 7 s on 16 vCPUs (AMD EPYC).", "r²SCAN+rVV10+SOC single point with density of states (7 atoms, 100 k-points, 800-point k-mesh for the density of states): 25 s on 16 vCPUs (AMD EPYC).", "Together these used 39 vCPU-minutes."]}}